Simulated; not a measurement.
{"formula": "CaAu2SiTe4", "space_group": "I222", "property": "surface energy and band edges", "of": {"face": "(1 0 1)", "termination": "half a plane of Au, with Te at 0.73 Å beneath it as cut"}, "method": {"name": "r²SCAN+rVV10 on a slab", "program": "dft"}, "notes": ["The cut leaves half of one plane on each side, and a face that ends in a whole plane can have very different values.", "The slab is bare and stoichiometric. A learned potential (PET-OMat) chose its cut and starting positions, from which r²SCAN+rVV10 relaxed it, with its middle held.", "The values leave out spin–orbit coupling.", "The remaining notes are on the crystal's structure and ground state.", "Without spin–orbit coupling, a narrow gap in r²SCAN+rVV10 of a compound of Sb, Te, Hg or Tl can be too wide as well as too narrow."], "caution": "Some of these results are doubtful; see the notes after them.", "structure": {"cell": {"a": 7.111, "b": 7.618, "c": 9.038}, "sites": [["Ca", "2a", 0, 0, 0], ["Au", "4h", 0.5, 0.3025, 0], ["Si", "2d", 0, 0.5, 0], ["Te", "8k", 0.2022, 0.31, 0.1677]], "relaxed_in": "r²SCAN+rVV10", "starting_structure": "a calculated one from the Alexandria database", "slab": {"atoms": 64, "thickness_A": 22.4, "surface_cell": {"a": 7.62, "b": 11.5, "gamma": 90.0}}}, "values": {"surface_energy_J_per_m2": null, "ionisation_energy_eV": null, "electron_affinity_eV": null}, "ground_state": {"method": "r²SCAN+rVV10", "program": "dft", "energy_above_hull_meV_per_atom": 96, "magnetic_order": "none"}, "notes_on_the_results": {"notes": ["More than 3.5 Å below the face, neighbouring atoms move 0.7 Å against each other as the slab relaxes, so it may no longer be a piece of this crystal. So its figures are unreliable, and none is given as a value.", "The cut breaks 4.6 Au–Te (2.60 Å) bonds per nm², besides 4.6 Au–Te (3.44 Å) and 4.6 Ca–Te (3.95 Å) contacts, for the two new faces together."], "on_the_method": {"known_error": "None applies, since it gives no value."}}, "run_times": {"this_property": ["The learned potential PET-OMat, first guess at the structure, which DFT may not use (8 atoms): 12 s on 4 vCPUs (AMD EPYC).", "The learned potential PET-OMat, screening and relaxations of candidate slabs, 4 runs (at most 128 atoms): from 80 s (1 face) to 4.0 min (12 faces) on 16 vCPUs, summing to 9.2 min.", "r²SCAN+rVV10 relaxation in a fixed cell, 6 runs (cell with vacuum): from 53 s (48 atoms, 6 k-points, 8 steps) to 3.0 min (64 atoms, 8 k-points, 9 steps) on 16 vCPUs, summing to 12 min.", "r²SCAN+rVV10 single point, 10 runs: from 12 s (16 atoms, 84 k-points) to 2.3 min (48 atoms, 12 k-points, cell with vacuum) on 16 vCPUs, summing to 11 min.", "r²SCAN+rVV10 single point with band energies, 3 runs (64 atoms, cell with vacuum): from 2.4 min (12 k-points, bands at 14 k-points) to 6.4 min (15 k-points, bands at 17 k-points) on 16 vCPUs, summing to 12 min.", "r²SCAN+rVV10 single point with band energies, 2 runs (8 atoms, bands at 1 k-point): 8 s (4×4×4 k-mesh) and 10 s (96 k-points) on 4 vCPUs (AMD EPYC).", "HSE06 single point (8 atoms, 4×4×4 k-mesh): 18 s on 16 vCPUs (AMD EPYC).", "Together these used 12 vCPU-hours.", "These runs were for 3 cuts of its faces together."]}}